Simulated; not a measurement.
{"formula": "Zr3Cu6Ga5", "space_group": "Immm", "property": "optical response and colour of a metal", "method": {"name": "r²SCAN", "program": "dft", "known_error": "In our tests on 21 metals, its reflectance near 633 nm missed the measured one by 4 percentage points in the median, but by 19 to 28 in copper, TiN and AuAl₂, and in an earlier test by 38 in VN."}, "notes": ["The spectrum is that of independent particles, without local fields or spin–orbit coupling. The free electrons' damping isn't calculated, but taken as 0.1 eV. The transitions between bands are smeared by 0.1 eV, and their lifetimes, which would smooth peaks and dips, are left out.", "A reflectance is a flat surface's at normal incidence, and the colour is that of its mirror reflection in daylight. They and ε are means over polarisations. The film is free-standing and has that mean ε, and the sunlight is AM1.5G. The sphere is far smaller than the wavelength, and a value for a range is a mean over photon energy.", "r²SCAN puts the filled d bands of Cu too high, so any transitions from them begin too low, in a true metal by some tenths of an eV.", "The lowest plasmon is taken as the first energy at which ε₁ rises through zero with an ε₂ under 2, or under 5 if that zero is sharp. The strongest peak of energy loss can lie far higher. Over 8 eV ε₁ often grazes zero, so the plasmon can be many eV wide, and another zero could have counted. Its energy hasn't been tested against measurement."], "values": {"unscreened_plasma_energy_of_free_electrons_eV": 3.28, "least_unscreened_plasma_energy_over_polarisations_eV": 2.49, "polarisation_of_plasmon_and_onset": "along a", "lowest_plasmon_eV": 15.07, "interband_onset_eV": null, "reflectance_percent": {"450 nm": 44, "550 nm": 51, "633 nm": 53, "650 nm": 53}, "permittivity_at_633_nm": {"ε1": -0.12, "ε2": 19}, "interband_ε2": {"0.5 eV": 71, "0.75 eV": 48, "1 eV": 36, "1.25 eV": 32, "1.5 eV": 22, "2 eV": 19, "3 eV": 12, "5 eV": 12}, "plasmonic_quality_−ε1/ε2_at_633_nm": 0.01, "colour_CIELAB": {"L*": 77, "a*": 0, "b*": 7, "C*": 7}, "sunlight_absorbed_by_an_opaque_piece_percent": 43, "daylight_through_a_10_nm_film_percent": 27, "width_of_hyperbolic_range_eV": 0.0, "absorption_of_a_small_sphere_in_water_um2_per_um3": {"400 to 700 nm": 16, "700 to 1350 nm": 5.6}, "mean_interband_ε2_from_800_to_2500_nm": 39}, "structure": {"cell": {"a": 4.048, "b": 8.731, "c": 11.89}, "sites": [["Zr", "2a", 0, 0, 0], ["Zr", "4i", 0, 0, 0.3005], ["Cu", "4h", 0, 0.1825, 0.5], ["Cu", "8l", 0, 0.2806, 0.1356], ["Ga", "2d", 0.5, 0, 0.5], ["Ga", "8l", 0, 0.3594, 0.3409]], "relaxed_in": "r²SCAN", "starting_structure": "a guess, made by putting other elements into another crystal's structure, and relaxing or resizing it with learned potentials"}, "ground_state": {"method": "r²SCAN", "program": "dft", "energy_above_hull_meV_per_atom": 8, "magnetic_order": "none"}, "notes_on_the_results": {"notes": ["The free electrons' plasma energy is 3.28 eV (4.1 along a, 3.1 along b and 2.5 along c). The plasmon is given for light polarised along a, where the crystal conducts best. That polarisation's ε₁ first rises through zero at 1.95 eV, but with an ε₂ of 15 that is too damped to count as a plasmon. The lowest zero that is sharp, or has little loss, is the plasmon at 15.07 eV.", "For light polarised along a, the ε₂ of the transitions between bands is already over 1 at 0.3 eV, the lowest energy that is looked at, so no onset is given. A clear window, in which it stays under 1 just above the plasmon, is looked for only where the plasmon lies under 5 eV.", "At 633 nm, by axis, ε is 0.03 + 15i along a, −3.3 + 22i along b and 2.9 + 19i along c. Depending on the polarisation, it reflects 49% along a, 58% along b and 51% along c, a contrast of 8 points by the unrounded values.", "The absorption of a small sphere of it in water has no strong, clear peak between 0.5 and 5 eV, but rises to 44 μm² per μm³ by 5 eV. The sphere's plasmon needs ε₁ near −3.5 and a small ε₂.", "From 1.62 eV to 3.08 eV, ε₁ is negative for one polarisation and positive for another, and that is the widest of several such stretches. But to count as hyperbolic it has to be larger in size than ε₂ in both, and no such range is 0.05 eV wide. Within that stretch it comes nearest at 2.43 eV, where ε is 3.6 + 13i along a, −3.6 + 13i along b and −0.01 + 18i along c."]}, "run_times": {"this_property": ["r²SCAN single point with independent-particle optics (14 atoms, 288 k-points, 144-point k-mesh for the optics, 188 bands, k·p interpolation between the k-points): 3.6 min on 4 vCPUs (Intel Xeon)."]}}